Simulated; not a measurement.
{"formula": "Cu3NbTe4", "space_group": "P-43m", "property": "Seebeck coefficient against doping and temperature", "of": {"carriers": "holes"}, "method": {"name": "Boltzmann equation at a constant relaxation time, on HSE06's bands with spin–orbit coupling, as our own script fitted them to its levels and r²SCAN's", "program": "The DFT code and BoltzTraP2 26.3.1"}, "notes": ["BoltzTraP2 interpolated the bands from 84 k-points that symmetry leaves distinct, and misses further points near the edges by about 2 meV.", "Each mass is that of one parabolic band with as many holes and the same conductivity or Seebeck coefficient.", "While one sign of carrier conducts, the coefficient depends on how the relaxation time changes with energy, and not on its length. The second set of values has scattering in proportion to the density of states, which in doped crystals missed measurements by more, nearly always falling short, and sometimes had the wrong sign.", "The highest power factor is sought among the dopings of 10¹⁷ to 10²¹ per cm³ that give the coefficient the carriers' own sign, and leave the Fermi level within 0.5 eV of the gap.", "Doping only moves the Fermi level in the static crystal's bands, which is crude at 10²¹ per cm³. Phonon drag and polarons are left out, and whether the crystal can be so doped or so heated isn't calculated.", "The remaining notes are on the crystal's structure and ground state.", "r²SCAN+rVV10 puts Cu's and Ag's filled d levels too high, so such a compound's gap is typically 0.6 to 1.1 eV too narrow, and can close."], "caution": "Some of these results are doubtful; see the notes after them.", "structure": {"cell": {"a": 5.906}, "sites": [["Cu", "3c", 0, 0.5, 0.5], ["Nb", "1b", 0.5, 0.5, 0.5], ["Te", "4e", 0.2408, 0.2408, 0.2408]], "relaxed_in": "r²SCAN+rVV10", "starting_structure": "a calculated one from the Materials Project"}, "values": {"net_doping_per_cm3": [1e+18, 1e+19, 1e+20, 1e+21], "seebeck_coefficient_microvolt_per_K": {"300 K": [444, 251, 96, 36], "600 K": [546, 350, 172, 67], "900 K": [614, 418, 231, 95]}, "seebeck_coefficient_with_scattering_by_density_of_states_microvolt_per_K": {"300 K": [389, 198, 51, -7], "600 K": [478, 282, 105, -1], "900 K": [535, 338, 151, 12]}, "conductivity_over_relaxation_time_1e18_per_ohm_m_s": {"300 K": [0.063, 0.62, 5.6, 38], "600 K": [0.056, 0.55, 5.1, 36], "900 K": [0.048, 0.48, 4.5, 31]}, "undoped_seebeck_coefficient_microvolt_per_K": {"900 K": 340}, "undoped_seebeck_coefficient_with_scattering_by_density_of_states_microvolt_per_K": {"900 K": 709}, "undoped_conductivity_over_relaxation_time_1e18_per_ohm_m_s": {"900 K": 0.0019}, "undoped_carriers_of_each_sign_per_cm3": {"900 K": 2.8e+16}, "fermi_level_below_the_valence_band_top_eV": {"300 K": [-0.07, 0.0, 0.1, 0.35], "600 K": [-0.2, -0.08, 0.07, 0.34], "900 K": [-0.36, -0.18, 0.02, 0.3]}, "conductivity_mass_in_electron_masses": {"300 K": [0.45, 0.45, 0.5, 0.75], "600 K": [0.51, 0.51, 0.55, 0.79], "900 K": [0.59, 0.59, 0.63, 0.9]}, "seebeck_mass_in_electron_masses": {"300 K": [0.68, 0.69, 0.74, 1.2], "600 K": [0.75, 0.76, 0.81, 1.1], "900 K": [0.85, 0.86, 0.9, 1.1]}, "highest_power_factor_over_relaxation_time_1e10_W_per_m_K2_s": {"300 K": 5.3, "600 K": 17, "900 K": 31}, "doping_at_that_power_factor_per_cm3": {"300 K": 6e+19, "600 K": 4e+20, "900 K": 5e+20}, "seebeck_coefficient_at_that_power_factor_microvolt_per_K": {"300 K": 127, "600 K": 100, "900 K": 130}, "gap_of_these_bands_eV": 1.41}, "ground_state": {"method": "r²SCAN+rVV10", "program": "dft", "energy_above_hull_meV_per_atom": 0, "magnetic_order": "none"}, "notes_on_the_results": {"notes": ["The bands are r²SCAN's, corrected by a fit to HSE06's own levels at 34 k-points. Near the edges the fit misses a point that is left out of it by about 8 meV, on average.", "The bands have a gap of 1.41 eV, against a gap of 1.01 eV in r²SCAN with spin–orbit coupling.", "Within 0.3 eV of their top, the valence bands have maxima at R (one valley, shared by 2 bands). Valleys with a barrier of under 15 meV between them count as one.", "The undoped values hang on the gap, and the coefficient above all on the assumption that electrons and holes have the same relaxation time. At 900 K they hold only for a perfect crystal, since a real one's defects can outnumber so few carriers. At 300 and 600 K the gap is too wide for the sums to give them."], "on_the_method": {"known_error": "In our only tests with gaps over 1 eV in r²SCAN, on three oxides and TiCoSb, whose gaps reach 2.2 eV, it fell short of all 14 measured coefficients, typically by a third."}}, "run_times": {"this_property": ["r²SCAN single point, 2 runs (8 atoms): 13 s (256 k-points) and 15 s (54 k-points) on 4 vCPUs.", "r²SCAN single point with band energies, 2 runs (8 atoms, 54 k-points): 7 s (bands at 19 k-points) and 8 s (bands at 13 k-points) on 4 vCPUs (Intel Xeon).", "r²SCAN+SOC single point with band energies, 2 runs (8 atoms, 54 k-points): 18 s (bands at 19 k-points) and 34 s (bands at 81 k-points) on 16 vCPUs (AMD EPYC).", "r²SCAN+SOC single point with band energies, 4 runs (8 atoms, 54 k-points): from 20 s (bands at 4 k-points) to 32 s (bands at 15 k-points) on 4 vCPUs (AMD EPYC), summing to 98 s.", "Gaussian-process model of a hybrid's correction to the bands, 3 runs: 1 s each on 4 vCPUs (Intel Xeon), summing to 3 s.", "HSE06+SOC single point with band energies, 3 runs (8 atoms, 3×3×3 k-mesh, light settings): from 3.1 min (bands at 9 k-points) to 4.2 min (bands at 12 k-points) on 16 vCPUs (AMD EPYC), summing to 11 min.", "BoltzTraP2, band interpolation and Boltzmann transport (8 atoms, 16 bands, 84 irreducible k-points): 4 s on 4 vCPUs (Intel Xeon).", "BoltzTraP2, band interpolation and search for valleys (8 atoms, 16 bands, 84 irreducible k-points): 2 s on 4 vCPUs (Intel Xeon).", "Together these used 3.3 vCPU-hours."]}}